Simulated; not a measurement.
{"formula": "Na3Mn2SbO6", "space_group": "C2/m", "property": "surface energy and band edges", "of": {"face": "(1 3 1)", "termination": "O, with Na3Mn2SbO4 at 0.25 Å beneath it as cut"}, "method": {"name": "r²SCAN+U (U = 1.7 eV on Mn) on a slab, with HSE06 for the band edges that are marked so", "program": "dft", "known_error": "Magnets with a gap are untested, and on ten faces of other crystals ionisation energies were on average 0.8 eV too low in r²SCAN and 0.4 eV off in HSE06, and up to 1.7 and 1.1 too low. No slab in those tests had a U."}, "notes": ["The slab was started in the crystal's magnetic order, and no other was tried at the face.", "The band edges are the crystal's own, and leave out the face's states in the gap.", "The moments are sizes, for each element's outermost atoms, however deep those lie. Each is within a sphere whose radius is about 0.4 of its atom's shortest bond, so a change in that bond at the face changes the value by that alone.", "The cut breaks 9.7 Na–O (2.35 to 2.49 Å), 6.5 Mn–O (2.21 to 2.22 Å) and 3.2 Sb–O (2.02 Å) bonds per nm², for the two new faces together.", "With a U, the d or f electrons at a face may have several states, and no other was sought.", "The slab is bare and stoichiometric. A learned potential (PET-OMat) chose its cut and starting positions, from which r²SCAN+U relaxed it, with its middle held. A reconstruction may have been missed.", "The values leave out spin–orbit coupling.", "The remaining notes are on the crystal's structure and ground state.", "In our tests on oxides of divalent Mn or Ni, the gap in r²SCAN with a U was mostly too narrow, by up to 1.8 eV.", "r²SCAN+U can choose the wrong magnetic order, or give one to a crystal that really has none."], "values": {"surface_energy_J_per_m2": 0.8, "ionisation_energy_eV": 4.0, "electron_affinity_eV": 2.19, "ionisation_energy_hse06_eV": 4.58, "electron_affinity_hse06_eV": 1.85, "gap_at_face_eV": 1.27, "filled_surface_states_above_valence_top_eV": 0.21, "empty_surface_states_below_conduction_bottom_eV": 0.33, "tensile_surface_stress_averaged_over_directions_N_per_m": 1.8, "outer_atoms_move_out_from_slab_middle_A": {"O": -0.13}, "moment_within_spheres_of_topmost_atoms_μB": {"Mn": 4.05}, "their_moment_within_spheres_in_the_crystal_μB": {"Mn": 4.26}}, "structure": {"cell": {"a": 5.502, "b": 9.498, "c": 5.689, "beta": 109.13}, "sites": [["Na", "2a", 0, 0, 0], ["Na", "4g", 0, 0.3285, 0], ["Mn", "4h", 0, 0.1663, 0.5], ["Sb", "2d", 0, 0.5, 0.5], ["O", "4i", 0.2651, 0, 0.7063], ["O", "8j", 0.2224, 0.3471, 0.7102]], "relaxed_in": "r²SCAN+U (U = 1.7 eV on Mn)", "starting_structure": "a measured one from the Crystallography Open Database", "slab": {"atoms": 96, "thickness_A": 18.1, "surface_cell": {"a": 7.23, "b": 9.12, "gamma": 70.2}}}, "ground_state": {"method": "r²SCAN+U", "program": "dft", "energy_above_hull_meV_per_atom": 0, "magnetic_order": "antiferromagnetic"}, "run_times": {"this_property": ["The learned potential PET-OMat, first guess at the structure, which DFT may not use (12 atoms): 12 s on 4 vCPUs (AMD EPYC).", "The learned potential PET-OMat, screening and relaxations of candidate slabs, 3 runs (at most 96 atoms): from 39 s (1 face) to 6.0 min (16 faces) on 16 vCPUs, summing to 7.4 min.", "r²SCAN+U relaxation in a fixed cell, 6 runs (spin-polarised, cell with vacuum): from 31 s (36 atoms, 9 k-points, 5 steps) to 2.1 min (96 atoms, 6 k-points, 4 steps) on 16 vCPUs, summing to 7.7 min.", "r²SCAN+U single point, 9 runs (spin-polarised, cell with vacuum): from 13 s (36 atoms, 9 k-points) to 2.3 min (96 atoms, 9 k-points) on 16 vCPUs, summing to 11 min.", "r²SCAN+U single point, 3 runs (12 atoms, spin-polarised): from 23 s (132 k-points) to 52 s (96 k-points) on 4 vCPUs, summing to 2.0 min.", "r²SCAN+U single point with band energies, 3 runs (spin-polarised, cell with vacuum): from 85 s (60 atoms, 16 k-points, bands at 38 k-points) to 5.0 min (96 atoms, 9 k-points, bands at 17 k-points) on 16 vCPUs, summing to 10 min.", "r²SCAN+U single point with band energies (12 atoms, 63 k-points, bands at 1 k-point, spin-polarised): 24 s on 4 vCPUs (Intel Xeon).", "HSE06 single point with band energies (12 atoms, 63 k-points, bands at 1 k-point, spin-polarised): 32 s on 16 vCPUs (Intel Xeon).", "HSE06 single point, 3 runs (spin-polarised, cell with vacuum): from 1.9 min to 3.3 min (both of those: 60 atoms, 4 k-points) on 16 vCPUs, summing to 7.7 min.", "Together these used 12 vCPU-hours.", "These runs were for 3 cuts of its faces together."]}}